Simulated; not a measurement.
{"conductor": "NiAl (CsCl type)", "boundary": "Σ3 (112)[1-10] symmetric tilt boundary", "disorientation_deg": 60.0, "guest": "Cu in place of Ni", "series": ["The resistance that guests add to the Σ3 (112)[1-10] symmetric tilt boundary of NiAl (CsCl type)", "The resistance that Cu adds to conductors' grain boundaries"], "method": "Landauer transmission at zero bias between two semi-infinite perfect crystals, from plane-wave PAW DFT in our DFT code, in r²SCAN, PBEsol and LAK (the meta-GGA of Lebeda, Aschebrock and Kümmel), all on one structure. The junction's potential comes from a slab of 86 atoms, with about 15 Å or more of each crystal, k-points that span 38 Å or more, a Gaussian smearing of 0.1 eV and no search for lower electronic states. Each crystal's potential comes from a bulk run of its own. The plane waves fade out smoothly around 480 eV in r²SCAN, 360 eV in PBEsol and 570 eV in LAK. The conductance per area, G, is averaged over the electrons' energies at 300 K, with the atoms at rest, and is summed over 1,587 inequivalent k-points in r²SCAN, which the program refined. With G₁ and G₂ the perfect crystals' ballistic conductances, the specific resistance is 1/G − (1/G₁ + 1/G₂)/2, a formula that takes the arriving electrons' directions to be randomised. 1 fΩ m² is 10⁻¹⁵ Ω m². Those sizes and methods are of the cell with 4.98 guests per nm². The clean boundary has the same cutoffs, in its own repeat.", "structure_found_by": "The clean boundary is flat, ordered and at 0 K. 1,011 trials on interatomic potentials, ranked by the learned potential PET-MAD, proposed its forms, at the crystal's own composition. r²SCAN relaxed the best in a periodic bicrystal, whose boundaries are about 13 Å apart, and this is the lowest that ended soundly, or the simplest that ties with it. It was then set between two perfect crystals at r²SCAN's lattice, which were held at the offset of that bicrystal's grains, and r²SCAN relaxed the 20 Å between them again, in a slab with about 7 Å or more of each. At 1.24 guests per nm², a learned potential proposed the guest's sites, r²SCAN relaxed 4 of them, and the lowest sound one was taken. Each denser cell starts from that site in a smaller repeat, with no new search, so it needn't be the lowest form at its coverage, and whether it would form wasn't calculated. Every cell was relaxed as a bicrystal with guests at one of its two boundaries, whose grains could part and slide, and then between perfect crystals as the clean one was. The guests are an ordered array, and not a random one. The dilute guest had no moment over 0.1 μB, so no cell has spin.", "tests": "On 15 ordered grain boundaries in 11 conductors, 25 Å of each crystal in the slab changed the resistance by at most 0.5%. Relaxing a region about 10 Å thicker around each of those boundaries changed its resistance by at most 2%. As a second code, SIESTA with TBtrans repeated 200 of our smaller ordered boundaries in PBEsol, on the same structures and by the same formula. Of those, 95 had a guest, and 183 were drawn at random. It gave no result on 2 more. Our DFT code's whole resistance differed from SIESTA's by a median 1.3%, and by at most 20%. In seven null tests, in which the guest was the host's own atom in a shaken supercell, the resistance came within 1.5% of the clean boundary's, and our margin for a real change is twice that. Without the refined run, what the guests add in the main method moved by a median 0.2% of the clean boundary's resistance, and by at most 3%, in 51 cells of 19 cases. A null test at copper's coherent twin was then 3.6% off, so without that run the margin is 7% at a boundary that reflects under a tenth.", "lab_check": "We found no usable measurement of what a known amount of an impurity adds to a boundary's resistance. On elemental metals' clean boundaries this method missed its lab check, as in earlier studies, since real polycrystals resisted up to several times as much.", "the_dilute_site": {"about": "In r²SCAN, PBEsol and RPBE, on r²SCAN's structures, scaled to each method's lattice, at a fixed length and at 0 K. A negative energy favours the boundary over the guest's lowest such site in the bulk. In 20 tests, twice the area moved such an energy by about 0.04 eV on average (3 to 6% of the mean size), and by 0.2 eV at most. The lab check above isn't of these energies.", "sort": "in place of Ni", "distance_from_the_boundary's_plane_A": 1.21, "segregation_energy_eV": {"r²SCAN": -0.15, "PBEsol": -0.14, "RPBE": -0.13}}, "by_coverage": [{"guests_per_nm2": 1.24, "guests'_spacing_along_their_rows_and_between_those_A": [9.5, 8.5], "doubts": ["Some of these results are doubtful; see the notes after them."], "results": {"r²SCAN": {"specific_resistance_fOhm_m2": 0.297, "conductance_per_fOhm_m2": 0.7987, "perfect_crystal's_ballistic_conductance_per_fOhm_m2": 1.05, "percent_of_channels_reflected": 23.8, "program's_estimate_of_the_k_sum's_error_in_the_conductance_percent": 0.5}, "PBEsol": {"specific_resistance_fOhm_m2": 0.287, "conductance_per_fOhm_m2": 0.8077, "perfect_crystal's_ballistic_conductance_per_fOhm_m2": 1.05, "percent_of_channels_reflected": 23.1, "program's_estimate_of_the_k_sum's_error_in_the_conductance_percent": 0.6}, "LAK": {"specific_resistance_fOhm_m2": 0.313, "conductance_per_fOhm_m2": 0.7878, "perfect_crystal's_ballistic_conductance_per_fOhm_m2": 1.05, "percent_of_channels_reflected": 24.7, "program's_estimate_of_the_k_sum's_error_in_the_conductance_percent": 0.7}}, "clean_boundary's_specific_resistance_fOhm_m2": {"r²SCAN": 0.291, "PBEsol": 0.281, "LAK": 0.306}, "added_resistance_fOhm_m2": {"r²SCAN": 0.007, "PBEsol": 0.006, "LAK": 0.007}, "added_as_percent_of_the_clean": {"r²SCAN": 2, "PBEsol": 2, "LAK": 2}, "agreement": "The change is within our margin of 3% in every method.", "in_r²SCAN": {"guest's_neighbours_within_1.25_times_its_shortest_bonds_A": {"Ni": [2.47, 2.85, 2.85, 2.85, 2.87, 2.87], "Al": [2.48, 2.5, 2.5, 2.53, 2.55, 2.56, 2.56]}, "widening_over_the_clean_boundary_A": 0.0, "grains'_slide_from_the_start_A": 0.0, "largest_change_in_a_distance_under_3.5_A_from_the_start_A": 0.01, "guest's_Bader_charge_e": "left out, as the program doubted its basins"}, "notes_on_the_results": {"doubts": ["In r²SCAN and PBEsol and LAK this cell or the clean one lacks the second, refined self-consistent run, so their difference is less sure."]}}, {"guests_per_nm2": 2.49, "guests'_spacing_along_their_rows_and_between_those_A": [6.4, 6.3], "doubts": ["Some of these results are doubtful; see the notes after them."], "results": {"r²SCAN": {"specific_resistance_fOhm_m2": 0.302, "conductance_per_fOhm_m2": 0.7958, "perfect_crystal's_ballistic_conductance_per_fOhm_m2": 1.05, "percent_of_channels_reflected": 24.0, "program's_estimate_of_the_k_sum's_error_in_the_conductance_percent": 0.6}, "PBEsol": {"specific_resistance_fOhm_m2": 0.291, "conductance_per_fOhm_m2": 0.8043, "perfect_crystal's_ballistic_conductance_per_fOhm_m2": 1.05, "percent_of_channels_reflected": 23.4, "program's_estimate_of_the_k_sum's_error_in_the_conductance_percent": 0.5}, "LAK": {"specific_resistance_fOhm_m2": 0.317, "conductance_per_fOhm_m2": 0.7852, "perfect_crystal's_ballistic_conductance_per_fOhm_m2": 1.05, "percent_of_channels_reflected": 24.9, "program's_estimate_of_the_k_sum's_error_in_the_conductance_percent": 0.5}}, "clean_boundary's_specific_resistance_fOhm_m2": {"r²SCAN": 0.291, "PBEsol": 0.281, "LAK": 0.306}, "added_resistance_fOhm_m2": {"r²SCAN": 0.011, "PBEsol": 0.01, "LAK": 0.011}, "added_as_percent_of_the_clean": {"r²SCAN": 4, "PBEsol": 4, "LAK": 4}, "agreement": "All 3 methods with a value have it raise the resistance, by 4%.", "in_r²SCAN": {"guest's_neighbours_within_1.25_times_its_shortest_bonds_A": {"Ni": [2.48, 2.86, 2.86, 2.86, 2.87, 2.87], "Al": [2.48, 2.5, 2.5, 2.53, 2.55, 2.56, 2.56]}, "widening_over_the_clean_boundary_A": 0.02, "grains'_slide_from_the_start_A": 0.01, "largest_change_in_a_distance_under_3.5_A_from_the_start_A": 0.06, "guest's_Bader_charge_e": "left out, as the program doubted its basins"}, "notes_on_the_results": {"doubts": ["In r²SCAN and PBEsol and LAK this cell or the clean one lacks the second, refined self-consistent run, so their difference is less sure."]}}, {"guests_per_nm2": 4.98, "guests'_spacing_along_their_rows_and_between_those_A": [4.0, 5.0], "doubts": ["Some of these results are doubtful; see the notes after them."], "results": {"r²SCAN": {"specific_resistance_fOhm_m2": 0.323, "conductance_per_fOhm_m2": 0.7822, "perfect_crystal's_ballistic_conductance_per_fOhm_m2": 1.05, "percent_of_channels_reflected": 25.3, "program's_estimate_of_the_k_sum's_error_in_the_conductance_percent": 0.5}, "PBEsol": {"specific_resistance_fOhm_m2": 0.309, "conductance_per_fOhm_m2": 0.7929, "perfect_crystal's_ballistic_conductance_per_fOhm_m2": 1.05, "percent_of_channels_reflected": 24.5, "program's_estimate_of_the_k_sum's_error_in_the_conductance_percent": 0.4}, "LAK": {"specific_resistance_fOhm_m2": 0.341, "conductance_per_fOhm_m2": 0.7713, "perfect_crystal's_ballistic_conductance_per_fOhm_m2": 1.05, "percent_of_channels_reflected": 26.3, "program's_estimate_of_the_k_sum's_error_in_the_conductance_percent": 0.6}}, "clean_boundary's_specific_resistance_fOhm_m2": {"r²SCAN": 0.291, "PBEsol": 0.281, "LAK": 0.306}, "added_resistance_fOhm_m2": {"r²SCAN": 0.032, "PBEsol": 0.028, "LAK": 0.035}, "added_as_percent_of_the_clean": {"r²SCAN": 11, "PBEsol": 10, "LAK": 11}, "agreement": "All 3 methods with a value have it raise the resistance, by 10% to 11%.", "in_r²SCAN": {"guest's_neighbours_within_1.25_times_its_shortest_bonds_A": {"Al": [2.45, 2.5, 2.5, 2.51, 2.54, 2.54, 2.54], "Ni": [2.49, 2.85, 2.85, 2.87, 2.87, 2.89]}, "widening_over_the_clean_boundary_A": 0.05, "grains'_slide_from_the_start_A": 0.01, "largest_change_in_a_distance_under_3.5_A_from_the_start_A": 0.07, "guest's_Bader_charge_e": "left out, as the program doubted its basins"}, "notes_on_the_results": {"doubts": ["In r²SCAN and PBEsol and LAK this cell or the clean one lacks the second, refined self-consistent run, so their difference is less sure."]}}], "the_boundary": {"about": "In r²SCAN, for the clean boundary in the periodic bicrystal. A bond joins unlike atoms within 3.1 Å. An atom is disturbed if its neighbours lie, as a root mean square, over a tenth of the shortest bond from their places in either grain.", "lattice_constants_A": [2.864, 2.864, 2.864], "energy_J_m2": 0.427, "excess_volume_A3_per_A2": 0.12, "repeat's_area_A2": 20.1, "the_boundary's_plane_is": "a mirror", "disturbed_atoms_per_nm2": 29.9, "net_bonds_missing_per_nm2": 10.0, "shortest_distances_A": {"bicrystal": {"Al–Al": 2.61, "Al–Ni": 2.43, "Ni–Ni": 2.52}, "bulk": {"Al–Al": 2.86, "Al–Ni": 2.48, "Ni–Ni": 2.86}}}, "structure_at_4.98_guests_per_nm2": {"guest's_place_among_the_atoms_between_counted_from_0": 15, "repeat_in_the_plane_A": [[4.05, 0.0, 0.0], [0.0, 4.9602, 0.0]], "lower_crystal": {"fills_the_heights_below_A": 2.977, "vectors_A": [[4.05, 0.0, 0.0], [0.0, 4.9602, 0.0], [-2.025, 1.6534, 1.1691]], "atoms_A": [["Ni", 1.013, 3.309, 3.562], ["Al", 1.013, 4.136, 5.9]]}, "atoms_between_A": [["Al", 1.013, 0.826, 3.562], ["Ni", 1.013, 3.304, 3.567], ["Al", 3.038, 2.483, 4.734], ["Ni", 3.038, 0.003, 4.727], ["Al", 1.013, 4.136, 5.904], ["Ni", 1.013, 1.658, 5.896], ["Al", 3.038, 0.821, 7.067], ["Ni", 3.038, 3.296, 7.074], ["Ni", 1.013, 0.003, 8.241], ["Al", 1.013, 2.484, 8.249], ["Al", 3.038, 4.121, 9.395], ["Ni", 3.038, 1.638, 9.406], ["Al", 1.013, 0.824, 10.568], ["Ni", 1.013, 3.299, 10.644], ["Al", 3.038, 2.465, 11.688], ["Cu", 3.038, 0.012, 11.79], ["Ni", 1.013, 1.618, 12.989], ["Al", 1.013, 4.087, 13.046], ["Ni", 3.037, 0.05, 14.277], ["Al", 3.037, 2.496, 14.316], ["Ni", 1.012, 3.33, 15.386], ["Al", 1.012, 0.841, 15.396], ["Al", 3.037, 4.144, 16.582], ["Ni", 3.037, 1.645, 16.59], ["Al", 1.012, 2.488, 17.745], ["Ni", 1.012, 0.008, 17.755], ["Ni", 3.037, 3.305, 18.906], ["Al", 3.037, 0.828, 18.926], ["Al", 1.012, 4.142, 20.089], ["Ni", 1.012, 1.665, 20.095], ["Al", 3.037, 2.494, 21.255], ["Ni", 3.037, 0.016, 21.268], ["Al", 1.012, 0.836, 22.43], ["Ni", 1.012, 3.315, 22.426]], "upper_crystal": {"fills_the_heights_above_A": 23.015, "vectors_A": [[-4.05, 0.0, 0.0], [0.0, -4.9602, 0.0], [2.025, -1.6534, 1.1691]], "atoms_A": [["Ni", 1.012, 4.971, 17.754], ["Al", 1.012, 4.145, 20.092]]}}, "run_times": ["r²SCAN relaxation between two leads, in our DFT code (58 atoms): 12 s on one H200.", "r²SCAN relaxation of a bicrystal and its third vector, in our DFT code, 2 runs (88 to 176 atoms): 50 to 68 s each on 32 vCPUs (AMD EPYC).", "r²SCAN relaxation of a bicrystal and its third vector, in our DFT code, 2 runs (88 to 176 atoms): 11 s each on one H200.", "r²SCAN relaxation between two leads, in our DFT code, 3 runs (58 to 232 atoms): 34 to 785 s each on 32 vCPUs (AMD EPYC, Intel Xeon).", "r²SCAN transmission in our DFT code, 2 runs (86 to 344 atoms): 40 to 491 s each on one H100.", "PBEsol transmission in our DFT code (344 atoms): 380 s on one H100.", "LAK transmission in our DFT code (344 atoms): 1,222 s on one H100.", "PBEsol transmission in our DFT code, 3 runs (86 to 172 atoms): 446 to 1,383 s each on 32 vCPUs (AMD EPYC, Intel Xeon).", "LAK transmission in our DFT code, 3 runs (86 to 172 atoms): 248 to 4,125 s each on 32 vCPUs (AMD EPYC, Intel Xeon).", "r²SCAN transmission in our DFT code, 2 runs (86 to 172 atoms): 665 to 4,754 s each on 32 vCPUs (AMD EPYC, Intel Xeon).", "r²SCAN relaxation of a bicrystal and its third vector, in our DFT code, 2 runs (44 atoms): 21 to 31 s each on 16 vCPUs (AMD EPYC)."]}